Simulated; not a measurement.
{"material": "amorphous Ge₀.₆Si₀.₄O₂ on InGaP₂", "family": "amorphous insulators on silicon, germanium and other cubic channels", "design": {"channel": "InGaP2", "host": "Ge", "guest": "Si", "share": 0.4, "nitrogen": 0}, "what": "one cell of amorphous Ge₀.₆Si₀.₄O₂", "formula": "Ge23O76Si15", "method": "Quenched from the melt with the learned potential PET-MAD, which also gave the vibrations, and relaxed with its cell in r²SCAN (our DFT code). The gap with vibrations is from one snapshot, so its difference from the gap at rest is noisy. A gap is at Γ. It passes over one filled level for every 20 anions, and up to as many empty ones that are spread over fewer than ten atoms. The optical permittivity is from r²SCAN in VASP.", "check_against_measurements": {"summary": "This method failed its check, against internal photoemission from one group on 12 channels and photoemission from seven groups on silicon. Between channels, a change in the insulator's conduction edge over the channel's valence edge was 0.68 eV off (root mean square), where 0.5 was allowed and predicting no change gives 0.70. A change of insulator was 0.69 eV off for electrons, against 0.64, and 0.87 for holes, against 0.92. Without silica, both were about twice as far off as predicting no change. Against internal photoemission, the conduction edges of insulators other than silica lay 0.5 eV too low on silicon, on average, and 0.5 eV too high on germanium. Barriers for holes were 0.7 eV too high on average, and Al₂O₃'s and HfO₂'s on silicon 0.9 to 2.3 eV too high. Nine of the alloy channels weren't compared, SiGe among them. The channel's gap, which the barrier for electrons subtracts, is unchecked, as are the density, the permittivity and the bonds.", "properties": {}}, "caveats": ["By our own rule, a cell is partly crystallised if its cations' strongest Bragg peak is over half a perfect crystal's. Glassy ones have 0.15 to 0.4 of it, and some lie between.", "The hybrid's gaps of these glasses can miss those of real films by about 2 eV either way. Silica's is 9.9 eV against a measured 8.9 (Afanas'ev and Stesmans, 2000)."], "quench_ps": 14.7, "partly_crystallised": false, "density_g_cm3": 3.258, "optical_permittivity_zz": 2.476, "gap_ev": {"r2scan": 4.374, "hse06": 5.614, "dielectric_dependent_pbe0": 8.058, "dielectric_dependent_pbe0_with_vibrations": 7.404}, "cations": {"Ge": {"anions_around": 4.0, "median_bond_angstrom": 1.747}, "Si": {"anions_around": 4.0, "median_bond_angstrom": 1.622}}, "largest_force_left_ev_angstrom": 0.047, "structure_from_learned_potential": {"lattice_angstrom": [[11.912, 0.0, 0.0], [0.0, 11.912, 0.0], [0.0, 0.0, 11.912]], "sites_fractional": [["O", 0.4294, 0.4094, 0.6664], ["O", 0.6098, 0.364, 0.1581], ["O", 0.0104, 0.142, 0.0649], ["Si", 0.758, 0.9045, 0.0463], ["Ge", 0.103, 0.1137, 0.9554], ["O", 0.7709, 0.8762, 0.6962], ["O", 0.7684, 0.3369, 0.3124], ["Ge", 0.9397, 0.9431, 0.874], ["Ge", 0.3321, 0.7573, 0.2914], ["O", 0.8444, 0.0668, 0.2991], ["Ge", 0.2943, 0.3632, 0.6878], ["O", 0.2262, 0.0152, 0.7824], ["O", 0.7791, 0.6554, 0.7427], ["Ge", 0.1745, 0.1365, 0.7184], ["Ge", 0.5537, 0.8248, 0.6124], ["Ge", 0.9101, 0.3261, 0.3509], ["Si", 0.0484, 0.1659, 0.4726], ["O", 0.1921, 0.7514, 0.5697], ["Ge", 0.8836, 0.3649, 0.8613], ["O", 0.6003, 0.255, 0.9469], ["O", 0.6543, 0.7643, 0.5261], ["O", 0.4397, 0.691, 0.9878], ["Si", 0.2387, 0.4893, 0.0979], ["Si", 0.9206, 0.9852, 0.3794], ["O", 0.8989, 0.6373, 0.2769], ["O", 0.9253, 0.2284, 0.4615], ["O", 0.5005, 0.4743, 0.9816], ["Ge", 0.6597, 0.6243, 0.4829], ["O", 0.4748, 0.7781, 0.2655], ["Si", 0.714, 0.047, 0.2632], ["O", 0.6006, 0.6215, 0.1256], ["O", 0.0239, 0.6437, 0.4606], ["O", 0.1223, 0.2625, 0.4116], ["O", 0.2252, 0.589, 0.0058], ["O", 0.5725, 0.5674, 0.5844], ["Si", 0.2808, 0.2483, 0.0783], ["Si", 0.7058, 0.2812, 0.2054], ["O", 0.1646, 0.4974, 0.2163], ["O", 0.2554, 0.8367, 0.9549], ["O", 0.5909, 0.5861, 0.3587], ["O", 0.3622, 0.4984, 0.1661], ["O", 0.4498, 0.9873, 0.3995], ["O", 0.9368, 0.0174, 0.7448], ["Ge", 0.2998, 0.7164, 0.0247], ["O", 0.2882, 0.9505, 0.5551], ["O", 0.8181, 0.4932, 0.8906], ["O", 0.0893, 0.1338, 0.5983], ["O", 0.2646, 0.7461, 0.1634], ["O", 0.8705, 0.9634, 0.5037], ["O", 0.973, 0.3842, 0.7448], ["Si", 0.9161, 0.584, 0.4026], ["Si", 0.3178, 0.9838, 0.4252], ["O", 0.5754, 0.9671, 0.5808], ["O", 0.7926, 0.2497, 0.8387], ["O", 0.652, 0.8662, 0.9685], ["O", 0.8028, 0.5952, 0.4784], ["O", 0.279, 0.1124, 0.4063], ["O", 0.6593, 0.9861, 0.3705], ["O", 0.9134, 0.8002, 0.8493], ["Ge", 0.2902, 0.5003, 0.2997], ["Ge", 0.2502, 0.2443, 0.3469], ["O", 0.0693, 0.9718, 0.9343], ["Ge", 0.5808, 0.9353, 0.8594], ["O", 0.2718, 0.8782, 0.35], ["O", 0.9294, 0.8656, 0.3141], ["O", 0.2393, 0.144, 0.0009], ["O", 0.0889, 0.1881, 0.8279], ["O", 0.6587, 0.0612, 0.844], ["O", 0.4226, 0.7771, 0.5589], ["O", 0.7065, 0.974, 0.1506], ["O", 0.9523, 0.4546, 0.4004], ["O", 0.4412, 0.9748, 0.889], ["Ge", 0.3136, 0.9153, 0.8452], ["Ge", 0.5289, 0.3429, 0.038], ["Ge", 0.8336, 0.9986, 0.6398], ["Si", 0.8526, 0.7692, 0.7302], ["O", 0.2226, 0.3667, 0.0418], ["O", 0.6555, 0.3528, 0.5578], ["Ge", 0.5719, 0.4365, 0.6472], ["Si", 0.5641, 0.0238, 0.4579], ["O", 0.0396, 0.0497, 0.3988], ["Ge", 0.5895, 0.6882, 0.2538], ["O", 0.0694, 0.5954, 0.7059], ["Ge", 0.8444, 0.7689, 0.2421], ["O", 0.8315, 0.7997, 0.0986], ["O", 0.3119, 0.6292, 0.3679], ["O", 0.5607, 0.8274, 0.7591], ["Ge", 0.0625, 0.6884, 0.5929], ["O", 0.9677, 0.3506, 0.9808], ["O", 0.1801, 0.4074, 0.599], ["Ge", 0.1002, 0.4534, 0.7188], ["O", 0.5921, 0.2319, 0.7291], ["O", 0.317, 0.8158, 0.7395], ["O", 0.9879, 0.3052, 0.2273], ["O", 0.7687, 0.1288, 0.6247], ["O", 0.2954, 0.216, 0.6897], ["O", 0.8402, 0.9842, 0.9732], ["O", 0.9492, 0.7714, 0.6342], ["Si", 0.6635, 0.1993, 0.8427], ["O", 0.6487, 0.1636, 0.2429], ["O", 0.6399, 0.6292, 0.9124], ["O", 0.7058, 0.7704, 0.2895], ["Ge", 0.9393, 0.2648, 0.0961], ["Si", 0.7206, 0.5631, 0.8266], ["Ge", 0.6508, 0.2102, 0.5952], ["O", 0.794, 0.2503, 0.1052], ["O", 0.4145, 0.2597, 0.0694], ["O", 0.3194, 0.3746, 0.3743], ["Si", 0.3013, 0.8228, 0.6058], ["O", 0.5696, 0.157, 0.4864], ["O", 0.6479, 0.4636, 0.7685], ["O", 0.2455, 0.2177, 0.2055], ["O", 0.2196, 0.4219, 0.8047], ["Si", 0.543, 0.6032, 0.004]]}, "structure_after_r2scan": {"lattice_angstrom": [[11.899, -0.201, -0.22], [-0.201, 11.765, 0.091], [-0.22, 0.091, 12.049]], "sites_fractional": [["O", 0.4216, 0.411, 0.6548], ["O", 0.6271, 0.3673, 0.144], ["O", 0.0218, 0.1491, 0.0692], ["Si", 0.7544, 0.9086, 0.051], ["Ge", 0.1068, 0.1141, 0.9615], ["O", 0.7704, 0.878, 0.6886], ["O", 0.778, 0.3392, 0.3071], ["Ge", 0.9311, 0.9493, 0.8809], ["Ge", 0.3308, 0.7588, 0.2805], ["O", 0.8459, 0.0725, 0.3035], ["Ge", 0.2901, 0.3632, 0.6922], ["O", 0.2155, 0.0026, 0.7759], ["O", 0.7731, 0.6567, 0.7412], ["Ge", 0.1725, 0.1337, 0.7249], ["Ge", 0.5578, 0.8212, 0.6118], ["Ge", 0.9191, 0.3304, 0.351], ["Si", 0.057, 0.1688, 0.4758], ["O", 0.1919, 0.744, 0.5705], ["Ge", 0.8801, 0.3699, 0.8688], ["O", 0.588, 0.249, 0.9399], ["O", 0.6536, 0.7661, 0.5221], ["O", 0.4378, 0.6898, 0.9823], ["Si", 0.2433, 0.4829, 0.093], ["Si", 0.9217, 0.9901, 0.3852], ["O", 0.8923, 0.6383, 0.2787], ["O", 0.9371, 0.2332, 0.4619], ["O", 0.4969, 0.4718, 0.9792], ["Ge", 0.6529, 0.6253, 0.4775], ["O", 0.4727, 0.7812, 0.2511], ["Si", 0.7146, 0.0488, 0.2655], ["O", 0.6003, 0.624, 0.1226], ["O", 0.0075, 0.6594, 0.4681], ["O", 0.1397, 0.2625, 0.4185], ["O", 0.2232, 0.5816, 0.0001], ["O", 0.5696, 0.5698, 0.5811], ["Si", 0.2883, 0.2416, 0.0834], ["Si", 0.7146, 0.2807, 0.2006], ["O", 0.1715, 0.4851, 0.2085], ["O", 0.2504, 0.8286, 0.9435], ["O", 0.5765, 0.5874, 0.3553], ["O", 0.3679, 0.5041, 0.162], ["O", 0.4532, 0.9762, 0.3949], ["O", 0.9288, 0.029, 0.7547], ["Ge", 0.2987, 0.7119, 0.0183], ["O", 0.2931, 0.9436, 0.5467], ["O", 0.8145, 0.4971, 0.8927], ["O", 0.0891, 0.1319, 0.6027], ["O", 0.2618, 0.7458, 0.1521], ["O", 0.8779, 0.9736, 0.5102], ["O", 0.9693, 0.3832, 0.7564], ["Si", 0.9083, 0.5865, 0.4048], ["Si", 0.3216, 0.978, 0.419], ["O", 0.5779, 0.9664, 0.5796], ["O", 0.7857, 0.2537, 0.844], ["O", 0.6462, 0.8674, 0.9732], ["O", 0.7924, 0.5866, 0.4725], ["O", 0.2926, 0.1101, 0.4037], ["O", 0.6622, 0.9887, 0.3736], ["O", 0.8997, 0.8057, 0.8561], ["Ge", 0.2986, 0.4988, 0.2928], ["Ge", 0.2591, 0.2419, 0.346], ["O", 0.0647, 0.9719, 0.9412], ["Ge", 0.5783, 0.9313, 0.8578], ["O", 0.2696, 0.8754, 0.3402], ["O", 0.9237, 0.8689, 0.3232], ["O", 0.247, 0.1347, 0.0067], ["O", 0.0963, 0.1888, 0.8336], ["O", 0.6579, 0.0593, 0.841], ["O", 0.4242, 0.7703, 0.559], ["O", 0.7061, 0.9747, 0.1548], ["O", 0.9574, 0.4613, 0.4035], ["O", 0.4406, 0.9721, 0.8824], ["Ge", 0.311, 0.9103, 0.8384], ["Ge", 0.5324, 0.3399, 0.034], ["Ge", 0.8334, 0.0069, 0.6408], ["Si", 0.8497, 0.7729, 0.7324], ["O", 0.2317, 0.3584, 0.038], ["O", 0.6495, 0.3572, 0.5601], ["Ge", 0.5659, 0.4378, 0.6452], ["Si", 0.566, 0.0218, 0.4561], ["O", 0.0449, 0.0532, 0.4012], ["Ge", 0.5837, 0.6887, 0.2481], ["O", 0.0671, 0.5921, 0.7075], ["Ge", 0.8403, 0.7715, 0.2456], ["O", 0.8279, 0.8037, 0.1037], ["O", 0.3127, 0.6299, 0.3589], ["O", 0.5651, 0.8232, 0.7577], ["Ge", 0.0581, 0.6915, 0.5996], ["O", 0.9665, 0.3593, 0.9889], ["O", 0.166, 0.395, 0.6085], ["Ge", 0.0981, 0.4501, 0.7257], ["O", 0.5869, 0.228, 0.7245], ["O", 0.3244, 0.8131, 0.7347], ["O", 0.9966, 0.3072, 0.2329], ["O", 0.7678, 0.1361, 0.6198], ["O", 0.2961, 0.2151, 0.7037], ["O", 0.8371, 0.991, 0.9793], ["O", 0.9546, 0.7766, 0.6501], ["Si", 0.6571, 0.1985, 0.8411], ["O", 0.6496, 0.165, 0.2404], ["O", 0.6387, 0.6301, 0.9124], ["O", 0.7028, 0.7696, 0.2913], ["Ge", 0.9468, 0.2665, 0.1015], ["Si", 0.7153, 0.5651, 0.8276], ["Ge", 0.6463, 0.2119, 0.5941], ["O", 0.802, 0.2414, 0.1084], ["O", 0.4226, 0.2567, 0.0846], ["O", 0.3331, 0.3743, 0.3678], ["Si", 0.3054, 0.8165, 0.6024], ["O", 0.5666, 0.1569, 0.4824], ["O", 0.638, 0.4644, 0.7703], ["O", 0.2458, 0.2139, 0.2067], ["O", 0.226, 0.4287, 0.8063], ["Si", 0.5413, 0.6035, 0.0008]]}, "run_times": ["r²SCAN and HSE06 on the channel's crystal in our DFT code (8 atoms): 85 s on 16 vCPUs (Intel Xeon).", "melt, quench and vibrations of the glass with PET-MAD, 6 runs (114 atoms): 2,387 to 2,602 s each on 4 vCPUs (AMD EPYC).", "r²SCAN relaxation of the glass in our DFT code, 6 runs (114 atoms): 89 to 183 s each on 16 vCPUs (AMD EPYC).", "levels of the glass in our DFT code, once with HSE06 and twice with dielectric-dependent PBE0, 6 runs (114 atoms): 333 to 648 s each on 16 vCPUs (AMD EPYC, Intel Xeon).", "melt and quench of the insulator on the channel with PET-MAD, 10 runs (250 atoms): 552 to 1,402 s each on 16 vCPUs (AMD EPYC, Intel Xeon).", "r²SCAN relaxation of the stack in our DFT code, 10 runs (250 atoms): 183 to 665 s each on 16 vCPUs (AMD EPYC, Intel Xeon)."]}